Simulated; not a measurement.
{"formula": "Lu2CI2", "space_group": "R-3m", "property": "refractive index and optical absorption", "method": {"name": "r²SCAN+rVV10 by independent particles, moved to HSE06's gap, without excitons, local fields, phonons or spin–orbit coupling", "program": "dft", "known_error": "In our tests on 54 crystals with direct gaps over 1.2 eV, it missed the refractive index measured below the gap by 3% on average, while Abbe numbers were about a quarter too high, and absorption near the edge was often only half the measured."}, "notes": ["Local fields would lower the index and the absorption most for light polarised perpendicular to its layers. In our tests on four layered semiconductors, that index less the one within the layers was 0.2 to 0.6 too high, so a large birefringence may be half the real one, and a small one many times too small or of the wrong sign. If p, d or f levels of I form a band edge, spin–orbit coupling mixes them, which can shrink the spread between polarisations.", "The onsets share the error of HSE06's gap. In our tests on 150 semiconductors to which it gave 1 to 4 eV, HSE06 missed the measured gap by 0.3 eV on average, and was up to about 1 eV too narrow in ionic ones.", "Coordinates of k are in the reciprocal axes of the conventional cell.", "The remaining notes are on the crystal's structure and ground state.", "With spin–orbit coupling a gap in r²SCAN+rVV10 is usually too narrow, so it needn't be nearer the real one than the gap without."], "caution": "Some of these results are doubtful; see the notes after them.", "values": {"refractive_index_at_long_wavelengths": 2.79, "electronic_permittivity": 7.78, "refractive_index_at_589_nm": 3.01, "refractive_index_at_589_nm_by_polarisation": {"across c": 3.1, "along c": 2.95}, "birefringence_at_long_wavelengths": 0.267, "birefringence_at_589_nm": 0.153, "abbe_number": null, "onset_of_direct_absorption_at_1_per_μm_eV": 1.75, "onset_above_band_gap_eV": 0.68, "onset_of_direct_absorption_at_10_per_μm_eV": 1.81, "direct_absorption_at_589_nm_per_μm": 20, "efficiency_of_an_ideal_solar_cell_0.5_μm_thick_by_direct_absorption_percent": 14.7}, "structure": {"cell": {"a": 3.76, "c": 30.87}, "sites": [["Lu", "6c", 0, 0, 0.3739], ["C", "3a", 0, 0, 0], ["I", "6c", 0, 0, 0.2243]], "relaxed_in": "r²SCAN+rVV10", "starting_structure": "a calculated one, made by putting other elements into a structure from the Materials Project or the Crystallography Open Database and relaxing it with the learned potential PET-OMat"}, "ground_state": {"method": "r²SCAN+rVV10", "program": "dft", "energy_above_hull_meV_per_atom": 0, "magnetic_order": "none"}, "notes_on_the_results": {"notes": ["Every transition is moved up by 0.48 eV, which makes the least direct gap 1.75 eV, as in HSE06. The band gap in HSE06 is 1.08 eV, and without phonons nothing is absorbed between the two.", "The transition across r²SCAN+rVV10's least direct gap, at the zone-boundary point k = (0.5, 0, 0.5), is allowed: its Kane energy 2|p|²/m is 1.64 eV, as a mean over polarisations (2.5 across c and 0.00 along c).", "Some polarisation reaches 1 per μm at 1.75 eV, and at 2.03 eV all of them do, a spread of 0.27 eV. By axis, it is first reached at 1.75 eV across c and 2.03 eV along c.", "Up to 9 eV, the mean ε₂, smoothed by 0.1 eV, has peaks of 5.8 at 2.0 eV, 6.1 at 3.3 eV and 11 at 6.6 eV.", "Light of 589 nm lies above the direct gap, so the index there is the real part of a complex one, which we haven't tested and which can change fast with the wavelength. The mean index doesn't rise from 656 nm to 486, where it is 3.51 and 2.74, so it has no Abbe number.", "Sunlight (AM1.5G) offers 44.7 mA/cm² above the band gap of 1.08 eV, of which a film 500 nm thick on a mirror, with no reflection at its front, absorbs 20.9 by direct transitions. With only the radiative loss of a perfect absorber with that gap, a film's efficiency would be 14.7%. With so indirect a gap a real film also absorbs with a phonon's help, as silicon does, and could be far more efficient.", "Spin–orbit coupling, which is left out, narrows the least direct gap by 0.06 eV, and may move the onsets by as much. A solar cell's efficiency could be far from this one.", "The remaining notes are on the crystal's structure and ground state.", "At its size, the gap in r²SCAN+rVV10 is typically 20 to 40% too narrow, by our tests, and can be under half the real one."]}, "run_times": {"this_property": ["HSE06 single point with band energies (5 atoms, 121 k-points, bands at 3 k-points): 20 s on 16 vCPUs (Intel Xeon).", "r²SCAN+rVV10 single point with independent-particle optics (5 atoms, 338 k-points, 169-point k-mesh for the optics, 78 bands, k·p interpolation between the k-points): 53 s on 4 vCPUs (Intel Xeon).", "r²SCAN+rVV10 single point with independent-particle optics (5 atoms, 338 k-points, 1 k-point for the optics, 19 empty bands): 30 s on 4 vCPUs (Intel Xeon).", "Together these used 11 vCPU-minutes."]}}